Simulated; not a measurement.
{"formula": "Zn4MnO5", "space_group": "P3m1", "property": "band gap", "method": {"name": "HSE06, without phonons or spin–orbit coupling", "program": "dft", "known_error": "In our tests on eight chalcogenides of divalent manganese, HSE06 missed the measured gap by 0.3 eV on average, and was about 1 eV too narrow in the one oxide."}, "notes": ["Whether the gap is direct is judged in the zone of the magnetic cell, which is 4 times as large as the crystal's primitive cell and folds its bands.", "HSE06 can hold up moments and open a false gap in a compound that is really a metal, as many with one d electron or a mixed valence are.", "The remaining notes are on the crystal's structure and ground state.", "A non-collinear magnetic order, of which none was calculated, may be lower.", "r²SCAN+U can choose the wrong magnetic order, or give one to a crystal that really has none."], "caution": "The crystal's structure or ground state is in some doubt; see the notes after the results.", "structure": {"cell": {"a": 3.252, "c": 26.411}, "sites": [["Zn", "1a", 0, 0, 0], ["Zn", "1a", 0, 0, 0.1965], ["Zn", "1a", 0, 0, 0.3929], ["Zn", "1a", 0, 0, 0.5893], ["Zn", "1a", 0, 0, 0.7946], ["Zn", "1b", "1/3", "2/3", 0.0982], ["Zn", "1b", "1/3", "2/3", 0.2947], ["Zn", "1b", "1/3", "2/3", 0.4912], ["Mn", "1b", "1/3", "2/3", 0.6917], ["Mn", "1b", "1/3", "2/3", 0.897], ["O", "1a", 0, 0, 0.1216], ["O", "1a", 0, 0, 0.3181], ["O", "1a", 0, 0, 0.5145], ["O", "1a", 0, 0, 0.7201], ["O", "1a", 0, 0, 0.9254], ["O", "1b", "1/3", "2/3", 0.0234], ["O", "1b", "1/3", "2/3", 0.2199], ["O", "1b", "1/3", "2/3", 0.4163], ["O", "1b", "1/3", "2/3", 0.6131], ["O", "1b", "1/3", "2/3", 0.8184]], "relaxed_in": "r²SCAN+U (U = 1.7 eV on Mn)", "starting_structure": "a calculated one from the Materials Project"}, "values": {"band_gap_eV": 1.45, "gap_type": "indirect", "least_direct_gap_eV": 1.52, "sizes_of_the_largest_moments_within_atomic_spheres_μB": {"Mn": 3.98}}, "ground_state": {"method": "r²SCAN+U", "program": "dft", "energy_above_hull_meV_per_atom": 8, "band_gap_eV": 0.5, "magnetic_order": "antiferromagnetic"}, "notes_on_the_results": {"notes": ["The remaining notes are on the crystal's structure and ground state.", "In its magnetic order, a distortion shifts atoms by up to 0.05 Å, which is averaged out in the structure that is given."]}, "run_times": {"this_property": ["HSE06 single point with band energies (80 atoms, 9 k-points, bands at 1 k-point, spin-polarised): 3.5 min on 32 vCPUs (AMD EPYC)."]}}